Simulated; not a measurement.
{"formula": "InSnTe3", "space_group": "C2/m", "property": "orbital make-up of the electronic states", "method": {"name": "r²SCAN+rVV10, with Löwdin's projections of the states", "program": "our DFT code", "known_error": "In our tests on 61 crystals, our DFT code and VASP agreed within 0.05 eV on a centre and 1 point on a share nine times in ten, but another choice of orbitals often changes a share by 10 to 60% of itself, and typically moves a centre by 0.1 eV, or by 0.3 for an early metal's d and 0.7 for a metal's p."}, "notes": ["Our DFT code projects the states on free atoms' orbitals, made orthogonal by Löwdin's method, and our own script averages over energy, so counts and shares are approximate.", "A shell's centre is the mean energy of the middle 80% of its filled states, over all its element's atoms, and its marks are the means around their 10% and 90% points. Its count includes its share of the bonds, so a formally empty shell has one too.", "Energies are from the Fermi level, and states are counted down to −17 eV. A shell may have gaps between its marks, so its centre is a mean and needn't be a level. Weight in a distant band can pull a mark far out, and the centre too.", "Densities of states are of both spins, and are converged to about 5%, except beside narrow peaks and in dips. Those at the Fermi level are averaged over about 0.1 eV, so beside a steep edge they take in its tail.", "The rest of the states lies in shells that aren't named, such as most elements' outer s, or in no orbital, as between the atoms.", "These states are calculated without spin–orbit coupling, which would split In 5p, Sn 5p and Te 5p."], "values": {"filled_shells": {"In 5s": {"electrons_per_atom": 1.2, "centre_eV": -5.66, "lower_mark_eV": -10.6, "upper_mark_eV": -2.3}, "In 5p": {"electrons_per_atom": 1.7, "centre_eV": null, "lower_mark_eV": null, "upper_mark_eV": -1.2}, "Sn 5s": {"electrons_per_atom": 1.6, "centre_eV": -6.83, "lower_mark_eV": -10.9, "upper_mark_eV": -1.5}, "Sn 5p": {"electrons_per_atom": 2.1, "centre_eV": null, "lower_mark_eV": null, "upper_mark_eV": -1.5}, "Te 5s": {"electrons_per_atom": 1.8, "centre_eV": -10.88, "lower_mark_eV": -12.1, "upper_mark_eV": -6.5}, "Te 5p": {"electrons_per_atom": 4.3, "centre_eV": -2.32, "lower_mark_eV": -5.5, "upper_mark_eV": -0.6}}, "states_at_the_fermi_level_per_eV_per_atom": 0.27, "mean_states_per_eV_per_atom_in_ranges_from_the_fermi_level": {"−1.5 to 0 eV": 0.72, "−0.3 to 0 eV": 0.28, "0 to 0.3 eV": 0.26, "0 to 1.5 eV": 0.29}, "shares_at_the_fermi_level_percent": {"Te 5p": 66, "Sn 5s": 17, "Sn 5p": 5, "In 5p": 5, "In 5s": 3, "Te 5s": 1, "the rest": 2}, "states_at_the_fermi_level_per_eV_per_atom_of_its_element": {"In 5s": 0.041, "In 5p": 0.069, "Sn 5s": 0.23, "Sn 5p": 0.071, "Te 5s": 0.007, "Te 5p": 0.3}}, "structure": {"cell": {"a": 14.084, "b": 4.138, "c": 12.654, "beta": 118}, "sites": [["In", "4i", 0.1629, 0, 0.3106], ["Sn", "4i", 0.1786, 0, 0.8271], ["Te", "4i", 0.1532, 0, 0.0689], ["Te", "4i", 0.1757, 0, 0.591], ["Te", "4i", 0.5005, 0, 0.2741]], "relaxed_in": "r²SCAN+rVV10", "starting_structure": "a calculated one from the Alexandria database"}, "ground_state": {"method": "r²SCAN+rVV10", "program": "our DFT code", "energy_above_hull_meV_per_atom": 74, "magnetic_order": "none"}, "notes_on_the_results": {"notes": ["Part of In 5p lies far down, among the s bands, which pull its lower mark down to −11.4 eV, and can pull its centre too, which comes out at −4.93 eV, so neither is given as a value.", "Part of Sn 5p lies far down, among the s bands, which pull its lower mark down to −11.2 eV, and can pull its centre too, which comes out at −4.17 eV, so neither is given as a value.", "Within 1.5 eV of the Fermi level the density of states, per eV and atom and averaged over about 0.1 eV, is highest (0.96) at −0.75 eV. Within 1.5 eV of the Fermi level it is lowest (0.20) at +0.40 eV.", "The remaining notes are on the crystal's structure and ground state.", "Another structure of this formula, one built by analogy with a form of InSiTe₃, in space group P-31m, lies 9 meV per atom below the crystal."]}, "run_times": {"this_property": ["Our DFT code, r²SCAN+rVV10 single point with density of states (10 atoms, 9×9×9 k-mesh, 17×17×17 k-mesh for the density of states): 11 min on 16 vCPUs (AMD EPYC)."]}}